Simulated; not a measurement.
{"formula": "Ba3P4O13", "space_group": "P-1", "property": "Bader charges", "method": {"name": "r²SCAN, with Bader's analysis of the density", "program": "our DFT code", "known_error": "In our tests on over 100 crystals, our DFT code's and VASP's mean charges of an element differed by 0.01 e in the median, and by about 0.3 e at most, in perchlorates, where our DFT code's match a calculation with all the electrons."}, "notes": ["Sites are numbered by element in the order of the structure's list, and are given only where an element's atoms differ by 0.05 e or more.", "A Bader charge is not an oxidation state: in a salt it's usually smaller, and in an alloy it also counts how the atoms share the space.", "Our own script averages the atoms' charges, and gives any maximum of the density on a bond between two like atoms of a non-metal or metalloid to those atoms.", "The remaining notes are on the crystal's structure and ground state.", "The gap in r²SCAN is typically 20 to 30% too narrow, by our tests."], "structure": {"cell": {"a": 7.592, "b": 8.655, "c": 10.611, "alpha": 108.08, "beta": 104.58, "gamma": 102.47}, "sites": [["Ba", "1a", 0, 0, 0], ["Ba", "1f", 0.5, 0, 0.5], ["Ba", "2i", 0.1327, 0.221, 0.7287], ["Ba", "2i", 0.3492, 0.7695, 0.7707], ["P", "2i", 0.1626, 0.5413, 0.366], ["P", "2i", 0.1741, 0.2047, 0.3641], ["P", "2i", 0.3418, 0.8191, 0.1453], ["P", "2i", 0.3481, 0.4802, 0.1355], ["O", "2i", 0.0314, 0.8847, 0.7408], ["O", "2i", 0.0383, 0.5155, 0.7338], ["O", "2i", 0.1925, 0.4091, 0.439], ["O", "2i", 0.2021, 0.8363, 0.224], ["O", "2i", 0.2051, 0.1439, 0.4851], ["O", "2i", 0.2153, 0.3074, 0.0318], ["O", "2i", 0.2303, 0.715, 0.483], ["O", "2i", 0.3011, 0.6136, 0.0688], ["O", "2i", 0.3112, 0.5418, 0.283], ["O", "2i", 0.3114, 0.8841, 0.0267], ["O", "2i", 0.3245, 0.2027, 0.2947], ["O", "2i", 0.4421, 0.4983, 0.8221], ["O", "2i", 0.4489, 0.1035, 0.7558]], "relaxed_in": "r²SCAN", "starting_structure": "a measured one from the Crystallography Open Database"}, "values": {"mean_charges_e": {"Ba": 1.71, "P": 3.86, "O": -1.58}, "charges_of_unlike_sites_e": {"O1": -1.58, "O2": -1.56, "O3": -1.61, "O4": -1.58, "O5": -1.58, "O6": -1.57, "O7": -1.57, "O8": -1.61, "O9": -1.62, "O10": -1.58, "O11": -1.58, "O12": -1.56, "O13": -1.58}, "mean_basin_volumes_Å3": {"Ba": 24.5, "P": 2.9, "O": 16.7}}, "ground_state": {"method": "r²SCAN", "program": "our DFT code", "energy_above_hull_meV_per_atom": 1, "magnetic_order": "none"}, "run_times": {"this_property": ["Our DFT code, r²SCAN single point with Bader charges (40 atoms, 80 k-points): 44 s on 16 vCPUs (AMD EPYC)."]}}